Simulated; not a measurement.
{"formula": "Rb2Al2P2O", "space_group": "C2/m", "property": "spin–orbit splittings at the band edges", "method": {"name": "r²SCAN with spin–orbit coupling", "program": "dft", "known_error": "In our tests on 11 semiconductors with no atom heavier than tellurium, r²SCAN's split-off energies were typically 5% under the measured ones (in Carrier and Wei, arXiv:cond-mat/0403409), while its gaps are usually too narrow, and its spin splittings have had only one test against measurement (Sakano et al., arXiv:1205.3005)."}, "notes": ["The bands, and so the gap, were made self-consistent with spin–orbit coupling, with no atom moved.", "The crystal has an inversion, which with time reversal keeps every level twofold, so no band's spins are split.", "Coordinates of k are in the reciprocal axes of the conventional cell.", "The remaining notes are on the crystal's structure and ground state.", "The gap in r²SCAN is typically 20 to 30% too narrow, by our tests."], "structure": {"cell": {"a": 11.508, "b": 3.919, "c": 8.082, "beta": 119.69}, "sites": [["Rb", "4i", 0.4348, 0, 0.6564], ["Al", "4i", 0.1678, 0, 0.0506], ["P", "4i", 0.2072, 0, 0.7822], ["O", "2a", 0, 0, 0]], "relaxed_in": "r²SCAN", "starting_structure": "a guess, made by putting other elements into another crystal's structure, and relaxing or resizing it with learned potentials"}, "values": {"r²SCAN_gap_without_the_coupling_eV": 2.49, "r²SCAN_gap_with_the_coupling_eV": 2.49, "valence_top_at": "Γ", "conduction_bottom_at": "zone-boundary point k = (1, 0, 0)", "valence_spin_splitting_meV": 0, "valence_spin_splitting_coefficient_α_eV_Å": 0, "conduction_spin_splitting_meV": 0, "conduction_spin_splitting_coefficient_α_eV_Å": 0}, "ground_state": {"method": "r²SCAN", "program": "dft", "energy_above_hull_meV_per_atom": 4, "magnetic_order": "none"}, "notes_on_the_results": {"notes": ["Without the coupling, neither edge is a threefold level that lies clear of the other bands, so no split-off energy is given."]}, "run_times": {"this_property": ["r²SCAN+SOC single point with band energies (7 atoms, 60 k-points, with a search for the band edges over many further k-points): 11 s on 16 vCPUs (Intel Xeon)."]}}